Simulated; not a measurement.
{"material": "amorphous Al₀.₈Ga₀.₂O₁.₅ on monolayer MoSe₂", "family": "amorphous insulators on monolayer channels", "design": {"channel": "MoSe2", "host": "Al", "guest": "Ga", "share": 0.2, "nitrogen": 0}, "what": "one periodic stack of amorphous Al₀.₈Ga₀.₂O₁.₅ and monolayer MoSe₂, with two interfaces", "formula": "Al48Ga12Mo12H8O94Se24", "method": "A stack is periodic, with one perfect trigonal prismatic sheet of 12 formula units between the two faces of a film of the insulator. The film was melted and quenched alone by the learned potential PET-MAD, with every mass set to 25 u, and four hydrogens on each face, which extra anions balance (two H₂O in an oxide). Restraints kept it within 21 Å, the anions apart, and each hydrogen on an anion near its face. That potential, with D3's dispersion, laid the sheet on the film and set the stack's height. Then r²SCAN+rVV10 relaxed its atoms for up to about eight steps at Γ, and r²SCAN at one other k-point lined up the sheet and the film's middle by the potentials at their atoms. The insulator's edges are medians over 6 cells of the glass alone, which PET-MAD quenched and r²SCAN relaxed. They are from PBE0 with 1/ε∞ of exact exchange, in one snapshot of PET-MAD's zero-point and 300 K vibrations. The sheet is cut from the 2H crystal, as r²SCAN+rVV10 relaxes that. Its edges are the free sheet's in HSE06, each moved as spin–orbit coupling moves r²SCAN's. The code is our DFT code, but for the crystal, the spin–orbit shifts and the glass's ε∞, which are VASP's.", "check_against_measurements": {"summary": "This method failed its check, against 20 barriers for holes by photoemission on MoS₂ and WS₂ of one or more layers. A change of insulator was 1.31 eV off (root mean square), where 0.5 was allowed and predicting no change gives 1.28. The values were 1.0 eV off, and the worst, one each of TiO₂ and ZnO, 2.5 eV. Three changes of channel on silica were 0.95 eV off, against 0.57. Six conduction edges by internal photoemission were from 0.4 eV too low to 1.4 eV too high. These figures are from before hydrogen was tethered to the anions in the melt. The channel's gap, which the barrier for electrons subtracts, is unchecked, as are the density, the permittivity and the bonds.", "properties": {}}, "caveats": ["The barriers rest on the dipoles of the film's faces, which the potential and the assumed amount of hydrogen set, and the standard errors leave that out. The potential feels no long-range field, and nothing keeps a film unpolarised. So a stack's barriers are for the film's middle, between faces whose own can differ by 2 eV. An insulator that is grown on a sheet may meet it quite differently, and its screening of the sheet's gap isn't included.", "A stack has a gap if r²SCAN gives it over 0.3 eV at its one k-point. The others are averaged in, and the mean is unsound if they are the majority.", "By our own rule, a cell is partly crystallised if its cations' strongest Bragg peak is over half a perfect crystal's. Glassy ones have 0.15 to 0.4 of it, and some lie between.", "The hybrid's gaps of these glasses can miss those of real films by about 2 eV either way. Silica's is 9.9 eV against a measured 8.9 (Afanas'ev and Stesmans, 2000).", "The quick quench leaves defects in some films, such as molecules of water, or silicon with under four anions."], "this_stack": {"electron_barrier_ev": 0.798, "hole_barrier_ev": 4.003, "r2scan_gap_at_one_k_point_ev": 2.001}, "mean_of_all_stacks": {"electron_barrier_ev": 1.09, "hole_barrier_ev": 3.712, "percent_with_a_gap": 100.0}, "partly_crystallised": false, "strongest_bragg_peak_of_the_cations": 0.178, "closest_pair_across_without_hydrogen": {"atoms": "Se–O", "angstrom": 3.07}, "hydrogens_on_no_anion": 0, "oxygens_with_two_or_more_hydrogens": 0, "quench_ps": 14.7, "structure_from_learned_potential": {"lattice_angstrom": [[11.46, 0.0, 0.0], [-5.73, 9.924, 0.0], [0.0, 0.0, 26.607]], "sites_fractional": [["Mo", 0.1567, 0.6472, 0.0617], ["Se", 0.8233, 0.3134, 0.9992], ["Se", 0.8242, 0.314, 0.1227], ["Mo", 0.3236, 0.9806, 0.0621], ["Se", 0.9897, 0.6461, 0.9996], ["Se", 0.9892, 0.6467, 0.1239], ["Mo", 0.1565, 0.1474, 0.0617], ["Se", 0.824, 0.8138, 0.9991], ["Se", 0.8235, 0.8134, 0.1222], ["Mo", 0.3234, 0.4807, 0.0613], ["Se", 0.9906, 0.1471, 0.9988], ["Se", 0.9894, 0.1469, 0.1237], ["Mo", 0.4894, 0.8133, 0.0613], ["Se", 0.1568, 0.4811, 0.9993], ["Se", 0.1566, 0.4801, 0.1236], ["Mo", 0.4894, 0.3135, 0.0614], ["Se", 0.1579, 0.9816, 0.9998], ["Se", 0.1561, 0.9804, 0.1241], ["Mo", 0.6554, 0.6469, 0.0608], ["Se", 0.3229, 0.3134, 0.9991], ["Se", 0.3233, 0.3143, 0.1238], ["Mo", 0.8238, 0.9809, 0.0609], ["Se", 0.4893, 0.6473, 0.9988], ["Se", 0.4897, 0.647, 0.1234], ["Mo", 0.6564, 0.1466, 0.0616], ["Se", 0.3229, 0.8145, 0.9996], ["Se", 0.3234, 0.8135, 0.124], ["Mo", 0.8233, 0.4805, 0.0614], ["Se", 0.4898, 0.1463, 0.9997], ["Se", 0.4907, 0.1483, 0.1242], ["Mo", 0.991, 0.8136, 0.0612], ["Se", 0.6563, 0.4798, 0.9989], ["Se", 0.6567, 0.4816, 0.1226], ["Mo", 0.9908, 0.3135, 0.0612], ["Se", 0.6565, 0.9805, 0.999], ["Se", 0.6565, 0.9795, 0.1232], ["O", 0.6512, 0.2792, 0.5932], ["O", 0.0518, 0.4807, 0.5895], ["Al", 0.5499, 0.2064, 0.4369], ["O", 0.7307, 0.9309, 0.3282], ["O", 0.6461, 0.2707, 0.4919], ["O", 0.9349, 0.1449, 0.6898], ["Al", 0.1207, 0.0739, 0.4297], ["Al", 0.716, 0.6641, 0.5054], ["Al", 0.7858, 0.9331, 0.4474], ["O", 0.4855, 0.6331, 0.3004], ["O", 0.4372, 0.1482, 0.6757], ["O", 0.391, 0.2573, 0.5388], ["O", 0.1832, 0.1115, 0.8278], ["Al", 0.0629, 0.5811, 0.7527], ["O", 0.6703, 0.9795, 0.4201], ["O", 0.0287, 0.8515, 0.7975], ["O", 0.521, 0.41, 0.2406], ["O", 0.5169, 0.0623, 0.7542], ["O", 0.9993, 0.9169, 0.3092], ["Al", 0.6794, 0.058, 0.3592], ["O", 0.7217, 0.9446, 0.7387], ["O", 0.2098, 0.2372, 0.4605], ["O", 0.3214, 0.6667, 0.6135], ["O", 0.2506, 0.5626, 0.4223], ["Al", 0.8117, 0.1001, 0.6436], ["O", 0.2304, 0.8404, 0.6281], ["O", 0.2164, 0.3062, 0.7366], ["Ga", 0.4921, 0.7347, 0.6416], ["Al", 0.127, 0.7976, 0.8342], ["Al", 0.4445, 0.3775, 0.489], ["Al", 0.047, 0.8354, 0.7312], ["O", 0.4954, 0.7233, 0.3895], ["O", 0.4411, 0.1892, 0.8863], ["Al", 0.3683, 0.3042, 0.3796], ["Al", 0.8315, 0.3551, 0.5905], ["O", 0.0095, 0.6467, 0.2877], ["O", 0.0046, 0.4028, 0.7368], ["O", 0.3474, 0.853, 0.421], ["O", 0.9597, 0.794, 0.5951], ["Ga", 0.0757, 0.532, 0.3123], ["O", 0.8394, 0.2069, 0.3477], ["O", 0.4812, 0.7822, 0.4895], ["Al", 0.5622, 0.7937, 0.327], ["O", 0.4263, 0.0715, 0.4746], ["O", 0.7963, 0.1426, 0.231], ["Al", 0.5018, 0.8537, 0.4291], ["Al", 0.7983, 0.5009, 0.6953], ["O", 0.9174, 0.8625, 0.7001], ["Ga", 0.3597, 0.843, 0.5786], ["O", 0.2921, 0.1363, 0.2636], ["O", 0.4639, 0.3011, 0.4316], ["O", 0.8389, 0.9786, 0.6124], ["Ga", 0.76, 0.2789, 0.2425], ["O", 0.4942, 0.8455, 0.7819], ["O", 0.8742, 0.4274, 0.6535], ["Al", 0.2378, 0.2184, 0.575], ["O", 0.6334, 0.183, 0.3857], ["O", 0.2267, 0.8461, 0.5324], ["Ga", 0.0466, 0.7933, 0.3284], ["O", 0.9562, 0.9533, 0.8965], ["O", 0.1309, 0.9157, 0.4498], ["Al", 0.5829, 0.9672, 0.7236], ["Ga", 0.991, 0.9794, 0.8302], ["O", 0.6051, 0.6595, 0.7608], ["O", 0.0408, 0.379, 0.4814], ["Al", 0.8879, 0.0777, 0.558], ["Al", 0.2199, 0.5025, 0.5871], ["Ga", 0.5095, 0.1845, 0.539], ["O", 0.1566, 0.6134, 0.695], ["O", 0.9832, 0.4607, 0.3761], ["O", 0.128, 0.6593, 0.8087], ["Al", 0.3053, 0.5463, 0.3563], ["Al", 0.3367, 0.1128, 0.8366], ["Al", 0.0468, 0.4659, 0.6617], ["Ga", 0.1569, 0.0913, 0.3053], ["Al", 0.3764, 0.9064, 0.7791], ["O", 0.5357, 0.8622, 0.5856], ["O", 0.012, 0.1342, 0.2942], ["O", 0.8511, 0.2027, 0.5886], ["Al", 0.7567, 0.4521, 0.4894], ["O", 0.7897, 0.4407, 0.2184], ["Al", 0.7992, 0.3372, 0.3707], ["Al", 0.2131, 0.1586, 0.763], ["Ga", 0.5587, 0.1338, 0.6345], ["O", 0.2136, 0.1468, 0.3719], ["O", 0.235, 0.8497, 0.7341], ["Al", 0.9928, 0.2725, 0.3097], ["Al", 0.6186, 0.8351, 0.5368], ["O", 0.0614, 0.6208, 0.4658], ["O", 0.6226, 0.4858, 0.5028], ["Ga", 0.5592, 0.5192, 0.3029], ["Al", 0.3272, 0.839, 0.3521], ["O", 0.0819, 0.7981, 0.8963], ["O", 0.7721, 0.4369, 0.4227], ["O", 0.8605, 0.6602, 0.4872], ["Al", 0.4649, 0.2446, 0.2714], ["O", 0.9422, 0.7052, 0.3859], ["O", 0.7697, 0.8797, 0.8276], ["O", 0.6775, 0.7289, 0.5567], ["O", 0.1554, 0.4109, 0.3279], ["O", 0.249, 0.3819, 0.5521], ["Al", 0.8878, 0.9892, 0.7227], ["Ga", 0.0355, 0.2636, 0.7408], ["Al", 0.0478, 0.5221, 0.5239], ["O", 0.5866, 0.1974, 0.266], ["O", 0.9959, 0.091, 0.7736], ["Al", 0.2706, 0.106, 0.6591], ["Al", 0.0012, 0.7351, 0.4491], ["O", 0.4408, 0.5442, 0.6742], ["O", 0.6589, 0.7687, 0.6604], ["Al", 0.2905, 0.3921, 0.6781], ["O", 0.3887, 0.2013, 0.7759], ["Al", 0.6093, 0.6215, 0.6988], ["O", 0.2013, 0.0497, 0.5975], ["O", 0.748, 0.6314, 0.2777], ["O", 0.2565, 0.6679, 0.3316], ["O", 0.3898, 0.466, 0.381], ["Al", 0.5428, 0.6059, 0.4146], ["O", 0.1642, 0.4094, 0.6484], ["O", 0.5052, 0.9159, 0.3377], ["O", 0.733, 0.5966, 0.6677], ["O", 0.6897, 0.749, 0.4526], ["O", 0.2317, 0.5903, 0.5259], ["Al", 0.0787, 0.4978, 0.4299], ["Al", 0.2814, 0.9174, 0.4702], ["O", 0.9551, 0.3801, 0.2735], ["O", 0.6643, 0.0833, 0.6701], ["O", 0.0573, 0.1527, 0.5428], ["Al", 0.7821, 0.5568, 0.3783], ["Al", 0.5195, 0.2145, 0.7363], ["O", 0.7749, 0.4492, 0.3282], ["O", 0.1698, 0.0367, 0.7132], ["Al", 0.1308, 0.875, 0.5855], ["Al", 0.8751, 0.9638, 0.2923], ["Al", 0.3448, 0.6096, 0.4796], ["O", 0.4475, 0.841, 0.685], ["O", 0.4408, 0.5289, 0.4731], ["O", 0.2227, 0.8987, 0.3381], ["O", 0.288, 0.2642, 0.6406], ["O", 0.4729, 0.3353, 0.3275], ["Ga", 0.8226, 0.7886, 0.6325], ["Al", 0.8367, 0.5402, 0.2703], ["Al", 0.1295, 0.2943, 0.5012], ["O", 0.7919, 0.8628, 0.2406], ["O", 0.9517, 0.6364, 0.7274], ["Al", 0.6312, 0.8091, 0.7842], ["O", 0.871, 0.4542, 0.5344], ["O", 0.6491, 0.586, 0.372], ["O", 0.3014, 0.942, 0.8299], ["O", 0.4538, 0.0368, 0.5804], ["O", 0.6659, 0.3633, 0.7261], ["O", 0.9492, 0.0089, 0.4286], ["Al", 0.2711, 0.7786, 0.6811], ["O", 0.7693, 0.9778, 0.5112], ["H", 0.598, 0.4411, 0.2183], ["H", 0.8297, 0.8788, 0.2073], ["H", 0.7128, 0.0621, 0.2231], ["H", 0.764, 0.7148, 0.2594], ["H", 0.1426, 0.7967, 0.9208], ["H", 0.4769, 0.2831, 0.8926], ["H", 0.766, 0.8467, 0.8613], ["H", 0.0034, 0.9068, 0.9075]]}, "structure_after_r2scan": {"lattice_angstrom": [[11.46, 0.0, 0.0], [-5.73, 9.924, 0.0], [0.0, 0.0, 26.607]], "sites_fractional": [["Mo", 0.1354, 0.6105, 0.0638], ["Se", 0.8018, 0.2764, 0.0012], ["Se", 0.8007, 0.2783, 0.1253], ["Mo", 0.302, 0.9442, 0.064], ["Se", 0.9697, 0.6103, 0.001], ["Se", 0.9684, 0.6109, 0.1256], ["Mo", 0.1347, 0.1111, 0.0639], ["Se", 0.8026, 0.7782, 0.0004], ["Se", 0.8021, 0.7759, 0.1245], ["Mo", 0.302, 0.4439, 0.0637], ["Se", 0.9689, 0.112, 0.0013], ["Se", 0.9682, 0.1103, 0.1267], ["Mo", 0.4684, 0.777, 0.0635], ["Se", 0.1346, 0.4431, 0.0015], ["Se", 0.1357, 0.4441, 0.1265], ["Mo", 0.4674, 0.2762, 0.063], ["Se", 0.1371, 0.9465, 0.0015], ["Se", 0.1346, 0.9437, 0.1263], ["Mo", 0.6341, 0.6105, 0.0624], ["Se", 0.3007, 0.2768, 0.0009], ["Se", 0.3022, 0.2774, 0.1262], ["Mo", 0.8025, 0.9449, 0.0633], ["Se", 0.4671, 0.6104, 0.0006], ["Se", 0.4692, 0.6106, 0.1259], ["Mo", 0.6341, 0.1101, 0.0636], ["Se", 0.3016, 0.7777, 0.0012], ["Se", 0.302, 0.7771, 0.1263], ["Mo", 0.8019, 0.4446, 0.0629], ["Se", 0.4678, 0.1091, 0.001], ["Se", 0.4681, 0.1111, 0.1264], ["Mo", 0.9699, 0.7777, 0.0629], ["Se", 0.6342, 0.443, 0.0002], ["Se", 0.6348, 0.4443, 0.1241], ["Mo", 0.9685, 0.2769, 0.0642], ["Se", 0.6352, 0.9441, 0.001], ["Se", 0.6351, 0.9436, 0.126], ["O", 0.6597, 0.2901, 0.5927], ["O", 0.0569, 0.487, 0.5888], ["Al", 0.5564, 0.2145, 0.4364], ["O", 0.7359, 0.9391, 0.3285], ["O", 0.6535, 0.28, 0.4912], ["O", 0.9383, 0.1524, 0.69], ["Al", 0.1283, 0.0833, 0.4293], ["Al", 0.7244, 0.673, 0.5052], ["Al", 0.7934, 0.942, 0.4473], ["O", 0.4868, 0.6402, 0.3019], ["O", 0.4426, 0.1579, 0.6752], ["O", 0.3989, 0.267, 0.5385], ["O", 0.1886, 0.1201, 0.828], ["Al", 0.0677, 0.5893, 0.7522], ["O", 0.6783, 0.9894, 0.4205], ["O", 0.0344, 0.8615, 0.7966], ["O", 0.5176, 0.4234, 0.2397], ["O", 0.5208, 0.0699, 0.7541], ["O", 0.0034, 0.9268, 0.3089], ["Al", 0.6878, 0.0673, 0.3594], ["O", 0.7253, 0.9519, 0.7382], ["O", 0.2168, 0.2443, 0.461], ["O", 0.3275, 0.6754, 0.6123], ["O", 0.2582, 0.571, 0.4212], ["Al", 0.816, 0.1081, 0.6434], ["O", 0.2376, 0.8502, 0.6278], ["O", 0.2213, 0.3134, 0.7361], ["Ga", 0.4971, 0.7431, 0.6411], ["Al", 0.1289, 0.8039, 0.8342], ["Al", 0.4515, 0.3862, 0.4883], ["Al", 0.0496, 0.8429, 0.7308], ["O", 0.5045, 0.7337, 0.3903], ["O", 0.4529, 0.1986, 0.8845], ["Al", 0.3759, 0.3129, 0.3784], ["Al", 0.8405, 0.3656, 0.5899], ["O", 0.0154, 0.6573, 0.2871], ["O", 0.012, 0.4113, 0.7364], ["O", 0.3536, 0.8606, 0.4211], ["O", 0.9662, 0.8033, 0.5949], ["Ga", 0.083, 0.5427, 0.311], ["O", 0.8464, 0.2171, 0.3478], ["O", 0.4882, 0.7905, 0.4895], ["Al", 0.5672, 0.8027, 0.3277], ["O", 0.4339, 0.0798, 0.4744], ["O", 0.7946, 0.1458, 0.2381], ["Al", 0.5094, 0.8639, 0.4292], ["Al", 0.8035, 0.5094, 0.6946], ["O", 0.9213, 0.8706, 0.6997], ["Ga", 0.3682, 0.8539, 0.5785], ["O", 0.291, 0.1493, 0.2614], ["O", 0.4707, 0.3096, 0.4308], ["O", 0.845, 0.9876, 0.6124], ["Ga", 0.7558, 0.283, 0.2391], ["O", 0.4975, 0.853, 0.7819], ["O", 0.8813, 0.4375, 0.6531], ["Al", 0.2452, 0.2269, 0.5745], ["O", 0.6402, 0.192, 0.3852], ["O", 0.2347, 0.8554, 0.5321], ["Ga", 0.0523, 0.8039, 0.3273], ["O", 0.9578, 0.962, 0.8966], ["O", 0.1381, 0.9245, 0.4494], ["Al", 0.5869, 0.9751, 0.7235], ["Ga", 0.9977, 0.9881, 0.8309], ["O", 0.6102, 0.6683, 0.7597], ["O", 0.0475, 0.3871, 0.4804], ["Al", 0.8944, 0.0866, 0.558], ["Al", 0.2261, 0.5106, 0.5865], ["Ga", 0.5179, 0.1944, 0.5385], ["O", 0.161, 0.6229, 0.6943], ["O", 0.9903, 0.4711, 0.3753], ["O", 0.1301, 0.6657, 0.8086], ["Al", 0.3123, 0.5538, 0.3542], ["Al", 0.3425, 0.1219, 0.8368], ["Al", 0.053, 0.4741, 0.6615], ["Ga", 0.1591, 0.1017, 0.3047], ["Al", 0.3806, 0.9147, 0.7798], ["O", 0.5436, 0.8717, 0.5853], ["O", 0.0156, 0.1438, 0.293], ["O", 0.857, 0.2112, 0.5885], ["Al", 0.7642, 0.4613, 0.4885], ["O", 0.7932, 0.448, 0.2176], ["Al", 0.8066, 0.3469, 0.3699], ["Al", 0.2168, 0.165, 0.7629], ["Ga", 0.5663, 0.1463, 0.6345], ["O", 0.2195, 0.1569, 0.3714], ["O", 0.2406, 0.8583, 0.7342], ["Al", 0.9964, 0.2828, 0.3075], ["Al", 0.6262, 0.8434, 0.5367], ["O", 0.0693, 0.6297, 0.4647], ["O", 0.6299, 0.4946, 0.5021], ["Ga", 0.5642, 0.5283, 0.3025], ["Al", 0.3328, 0.8484, 0.3521], ["O", 0.0677, 0.7961, 0.8938], ["O", 0.7797, 0.4468, 0.422], ["O", 0.868, 0.6685, 0.4864], ["Al", 0.4639, 0.2561, 0.268], ["O", 0.9489, 0.7149, 0.3852], ["O", 0.7731, 0.8879, 0.8271], ["O", 0.6868, 0.7382, 0.5569], ["O", 0.1611, 0.4198, 0.3263], ["O", 0.2548, 0.3895, 0.5521], ["Al", 0.8917, 0.9965, 0.723], ["Ga", 0.0407, 0.2709, 0.7405], ["Al", 0.0547, 0.5302, 0.5228], ["O", 0.5815, 0.2054, 0.2603], ["O", 0.0021, 0.0993, 0.7732], ["Al", 0.2754, 0.1133, 0.6586], ["Al", 0.0087, 0.7437, 0.4482], ["O", 0.4464, 0.5513, 0.6734], ["O", 0.6637, 0.7768, 0.6597], ["Al", 0.2961, 0.3995, 0.6777], ["O", 0.3924, 0.2084, 0.7753], ["Al", 0.615, 0.6299, 0.6979], ["O", 0.2084, 0.0579, 0.5967], ["O", 0.7527, 0.6376, 0.2774], ["O", 0.2636, 0.678, 0.3313], ["O", 0.3963, 0.4741, 0.3806], ["Al", 0.5496, 0.6147, 0.4143], ["O", 0.1706, 0.4185, 0.6483], ["O", 0.5114, 0.9252, 0.3387], ["O", 0.7383, 0.6044, 0.6669], ["O", 0.6974, 0.7583, 0.4529], ["O", 0.2375, 0.5967, 0.5252], ["Al", 0.0864, 0.5064, 0.4287], ["Al", 0.2887, 0.9261, 0.4699], ["O", 0.9595, 0.3925, 0.273], ["O", 0.6691, 0.0921, 0.67], ["O", 0.0637, 0.1609, 0.543], ["Al", 0.7893, 0.5663, 0.3775], ["Al", 0.5239, 0.2224, 0.7362], ["O", 0.7804, 0.4576, 0.3278], ["O", 0.1742, 0.0443, 0.7126], ["Al", 0.1374, 0.8831, 0.5848], ["Al", 0.8792, 0.9738, 0.2912], ["Al", 0.3512, 0.6182, 0.4787], ["O", 0.4527, 0.849, 0.6845], ["O", 0.4478, 0.5378, 0.4727], ["O", 0.2281, 0.9087, 0.3388], ["O", 0.2924, 0.2713, 0.6403], ["O", 0.479, 0.3436, 0.326], ["Ga", 0.8268, 0.798, 0.6311], ["Al", 0.8431, 0.5467, 0.2697], ["Al", 0.1352, 0.3019, 0.5008], ["O", 0.7935, 0.8684, 0.2409], ["O", 0.9562, 0.6447, 0.7269], ["Al", 0.6345, 0.8164, 0.7841], ["O", 0.8782, 0.463, 0.5334], ["O", 0.6557, 0.5948, 0.3717], ["O", 0.3032, 0.9491, 0.8302], ["O", 0.4625, 0.0472, 0.5804], ["O", 0.6711, 0.3701, 0.7247], ["O", 0.957, 0.0186, 0.4289], ["Al", 0.2768, 0.7883, 0.6812], ["O", 0.7762, 0.9863, 0.5113], ["H", 0.5878, 0.4554, 0.2144], ["H", 0.8254, 0.8797, 0.2068], ["H", 0.7181, 0.0641, 0.2258], ["H", 0.7686, 0.7208, 0.259], ["H", 0.0639, 0.7349, 0.919], ["H", 0.4957, 0.2931, 0.8914], ["H", 0.771, 0.8633, 0.862], ["H", 0.9944, 0.9053, 0.9074]]}, "definitions": "The barrier for holes is the channel's valence edge less the insulator's, and that for electrons is the insulator's conduction edge less the channel's. By our own rule, the glass's valence edge passes over one filled level for every 20 anions, which in oxides usually puts it 0.2 to 0.7 eV under the highest, and with nitrogen can put it further. Its conduction edge passes over up to as many empty levels that are spread over fewer than ten atoms.", "run_times": ["r²SCAN and HSE06 on the channel in our DFT code, 2 runs (3 to 12 atoms): 10 to 58 s each on 16 vCPUs (AMD EPYC).", "melt, quench and vibrations of the glass with PET-MAD, 6 runs (125 atoms): 2,874 to 4,564 s each on 4 vCPUs (AMD EPYC).", "r²SCAN relaxation of the glass in our DFT code, 6 runs (125 atoms): 117 to 201 s each on 16 vCPUs (AMD EPYC).", "levels of the glass in our DFT code, once with HSE06 and twice with dielectric-dependent PBE0, 6 runs (125 atoms): 174 to 413 s each on 16 vCPUs (AMD EPYC, Intel Xeon).", "melt and quench of the film with PET-MAD, 16 runs (162 atoms): 1,390 to 3,641 s each on 4 vCPUs (AMD EPYC, Intel Xeon).", "relaxation of the sheet on the film with PET-MAD and D3, 16 runs (198 atoms): 428 to 922 s each on 4 vCPUs (AMD EPYC, Intel Xeon).", "r²SCAN+rVV10 relaxation of the stack in our DFT code, 16 runs (198 atoms): 62 to 133 s each on 16 vCPUs (AMD EPYC)."]}